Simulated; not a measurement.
{"formula": "FeNi6Pt", "space_group": "P4/mmm", "property": "magnetic moments under pressure", "method": {"name": "r²SCAN, from cells of slightly less and more volume with the shape and atoms relaxed, at 0 K", "program": "dft", "known_error": "In our tests of r²SCAN on three strongly magnetic metals, the net moment's fall with pressure was within 12% of the measured one in two of them, but three times too small in YFe₂, and in 29 crystals whose d ln m/d ln V was 1 or more, another meta-GGA found no magnetic order in half, and typically differed by a factor of two in the rest."}, "notes": ["The values leave out spin–orbit coupling.", "The remaining notes are on the crystal's structure and ground state.", "r²SCAN puts the magnetic metals Cr, Fe and Co too low in energy beside many of their compounds, so one that has been made can seem unstable, most of all where that element is among its competing phases.", "r²SCAN can give a metal moments that are too large, or that the real one lacks, and can choose the wrong order."], "values": {"log_moment_slope_with_log_volume": 0.68, "hydrostatic_bulk_modulus_GPa": 217}, "structure": {"cell": {"a": 5.075, "c": 3.536}, "sites": [["Fe", "1a", 0, 0, 0], ["Ni", "2f", 0, 0.5, 0], ["Ni", "4k", 0.2429, 0.2429, 0.5], ["Pt", "1c", 0.5, 0.5, 0]], "relaxed_in": "r²SCAN", "starting_structure": "a calculated one from the Alexandria database"}, "ground_state": {"method": "r²SCAN", "program": "dft", "energy_above_hull_meV_per_atom": 37, "magnetic_order": "ferromagnetic"}, "notes_on_the_results": {"notes": ["With 2% less and more volume (steps of 0.02 in ln V), and the shape and atoms relaxed, in the same magnetic order, the pressure changes by +4.56 and −4.12 GPa, which is a bulk modulus of 217 GPa. Each 1% of volume changes a by 0.32% and c by 0.36%.", "The integral of the spin density's size, which is 1.15 μB per atom, changes by −1.35% when squeezed and by +1.39% when stretched, so d ln m/d ln V is 0.68. The net moment changes by −0.091 and +0.095 μB per formula unit."]}, "run_times": {"this_property": ["r²SCAN relaxation in a fixed cell, 7 runs (8 atoms, 980 k-points, spin-polarised): from 15 s (1 step) to 27 s (3 steps) on 16 vCPUs (AMD EPYC), summing to 2.3 min."]}}